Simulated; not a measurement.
{"formula": "Na4LaNp3Se8", "space_group": "R-3m", "property": "effective masses", "method": {"name": "r²SCAN+rVV10 without spin–orbit coupling or phonons, as the bare bands' conductivity masses, averaged over each edge's carriers at 300 K", "program": "The DFT code and BoltzTraP2 26.3.1", "known_error": "We have no test on magnets or on f bands, whose masses depend strongly on the functional."}, "notes": ["A carrier's mass is the harmonic mean over directions.", "The distance to the next band is the least at one k-point, among the states within 0.1 eV of the edge.", "A density-of-states mass is that of one band with both spins which would hold as many carriers.", "Spin–orbit coupling splits a degenerate valence top, and can make the holes' density-of-states mass lighter.", "The moments are held in their order, which a real crystal may have lost at 300 K. Another order, even of nearly the same energy, can halve or double a heavy mass.", "The calculated cell is nearly 4 copies of a smaller one. That folds the bands, so the next band can be the same one, brought from another wavevector.", "In reality an actinide's 5f bands are much changed by spin–orbit coupling and by correlation, which are left out, so the figures for any edge that is made of them are only a rough guide.", "The remaining notes are on the crystal's structure and ground state.", "A partly filled 5f shell has several states in r²SCAN, and a calculation can end in one that is up to 0.1 eV per atom above the lowest, with another gap and another ranking of the magnetic orders.", "The ground state's moments on neptunium are the spins alone, without the orbital moments that spin–orbit coupling brings. The real moments on neptunium, and their order, may be quite different, or they may vanish.", "r²SCAN puts the filled 5f levels of neptunium too high and the empty ones too low, so the real gap may be much wider than r²SCAN's.", "The ground state's two gaps alone don't show whether spin–orbit coupling has inverted the bands.", "With spin–orbit coupling a gap in r²SCAN+rVV10 is usually too narrow, unless the bands are inverted, so it needn't be nearer the real one than the gap without.", "r²SCAN+rVV10 can choose the wrong magnetic order, or give one to a crystal that really has none."], "caution": "Some of these results are doubtful; see the notes after them.", "values": {"electron_mass_mₑ": 0.52, "electron_masses_by_direction_mₑ": {"in the ab plane": 0.45, "along c": 0.74}, "electron_density_of_states_mass_mₑ": 0.55, "effective_density_of_conduction_states_at_300_K_per_cm3": 1e+19, "distance_to_the_next_conduction_band_of_its_spin_eV": 0.0, "distance_to_the_conduction_bottom_of_the_other_spin_eV": 0.44, "hole_mass_mₑ": 1.4, "hole_masses_by_direction_mₑ": {"in the ab plane": 0.96, "along c": 26}, "hole_density_of_states_mass_mₑ": 2.2, "effective_density_of_valence_states_at_300_K_per_cm3": 8.1e+19, "distance_to_the_next_valence_band_of_its_spin_eV": 0.0, "distance_to_the_valence_top_of_the_other_spin_eV": 1.66}, "structure": {"cell": {"a": 8.541, "c": 20.499}, "sites": [["Na", "3a", 0, 0, 0], ["Na", "9e", 0.5, 0, 0], ["La", "3b", 0, 0, 0.5], ["Np", "9d", 0.5, 0, 0.5], ["Se", "6c", 0, 0, 0.2455], ["Se", "18h", 0.1644, 0.8356, 0.0866]], "relaxed_in": "r²SCAN+rVV10", "starting_structure": "a calculated one from the Alexandria database"}, "ground_state": {"method": "r²SCAN+rVV10", "program": "dft", "energy_above_hull_meV_per_atom": 0, "magnetic_order": "ferromagnetic", "kind_of_order_is_decided_in_this_method": false}, "notes_on_the_results": {"notes": ["Spin–orbit coupling, which is left out, takes much of r²SCAN+rVV10's gap, so the real masses may be far from these, and even several times lighter.", "Two bands of one spin meet at the conduction bottom, to within 5 meV.", "Two bands of one spin meet at the valence top, to within 5 meV.", "The gap of these bands, 0.75 eV, is well under HSE06's, 1.66, so their edges may be other states than the real ones, or have other shapes.", "The remaining notes are on the crystal's structure and ground state.", "The magnetic order is undecided, since the lowest states are too close to rank with confidence.", "The gap depends on the order: in r²SCAN+rVV10 and on the same k-points, another state, with opposed spins and no net moment, has a gap that is 0.16 eV wider."]}, "run_times": {"this_property": ["r²SCAN+rVV10 single point with band energies, 6 runs (16 atoms, 98 k-points, spin-polarised): from 3.0 min (bands at 19 k-points) to 6.9 min (bands at 320 k-points) on 16 vCPUs (Intel Xeon), summing to 31 min.", "BoltzTraP2, band interpolation and Boltzmann transport (16 atoms, 12 bands, 551 irreducible k-points): 13 s on 4 vCPUs (AMD EPYC).", "Together these used 8.2 vCPU-hours."]}}